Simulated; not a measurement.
{"formula": "Pb2EuI6", "space_group": "R-3m", "property": "magnetic ordering temperature, exchange couplings and magnons", "method": {"name": "r²SCAN+U (U = 5.4 eV on Eu) linear response, with a classical Monte Carlo", "program": "The DFT code and UppASD 6.0.2", "known_error": "It gave 0.5 to 2.9 times the measured one, and came within a quarter for none."}, "notes": ["These values belong to the calculated collinear order, which may well not be the real one, and another order would have others.", "The spins are turned slightly, with all the electrons free to relax, and the energy is mapped on E = −Σ J e·e over pairs of unit vectors, so a positive J favours parallel spins.", "The Curie–Weiss temperature is much rougher than an ordering temperature, and can have the wrong sign where couplings compete.", "A coupling's neighbours are the number of such pairs that an atom of its first site has, on average.", "With the same couplings, quantum spins S would have mean-field and Curie–Weiss temperatures (S + 1)/S times as large as these classical ones.", "The model leaves out the spins' dipolar energy, which matters where they order at a few kelvin.", "With a U the couplings and magnons may still be too strong. Classical spins order too low, which can hide that in the temperature.", "The values leave out spin–orbit coupling.", "The remaining notes are on the crystal's structure and ground state.", "r²SCAN can make the volume of a compound of divalent Eu 5% too small.", "r²SCAN puts europium's filled 4f states too high, so the real gap may be much wider than r²SCAN's.", "With spin–orbit coupling a gap in r²SCAN+rVV10 is usually too narrow, so it needn't be nearer the real one than the gap without.", "r²SCAN+rVV10 can choose the wrong magnetic order, or give one to a crystal that really has none."], "caution": "Some of these results are doubtful; see the notes after them.", "structure": {"cell": {"a": 4.59, "c": 63.323}, "sites": [["Pb", "6c", 0, 0, 0.4447], ["Eu", "3a", 0, 0, 0], ["I", "6c", 0, 0, 0.0819], ["I", "6c", 0, 0, 0.1926], ["I", "6c", 0, 0, 0.3042]], "relaxed_in": "r²SCAN+rVV10", "starting_structure": "a calculated one, made by putting other elements into a structure from the Materials Project or the Crystallography Open Database and relaxing it with the learned potential PET-OMat"}, "values": {"curie_temperature_K": 3.0, "mean_field_temperature_K": 6.5, "curie_weiss_temperature_K": 6.5, "model_keeps_the_order": true, "magnon_bandwidth_meV": 0.72, "mean_spins_with_what_they_induce_μB": {"Eu": 7.0}, "chief_couplings": [{"pair": "Eu–Eu", "distance_Å": 4.59, "neighbours": 6, "J_meV": 0.28}]}, "ground_state": {"method": "r²SCAN+rVV10", "program": "dft", "energy_above_hull_meV_per_atom": 4, "magnetic_order": "ferromagnetic", "kind_of_order_is_decided_in_this_method": false}, "notes_on_the_results": {"notes": ["Europium's couplings are weak, so they can be sensitive to the PAW data, to the U, and to the orbitals on which that acts, which here are orthogonalised pseudo-atomic ones.", "In this calculation it is an insulator.", "All of one atom's couplings add up to: Eu +1.67 meV. The model fades them out between 7 and 14 Å, and each sum is of the faded ones, though the chief couplings are given whole.", "In the model this order is stable against every small turn, so no spiral, canting or other order lies lower.", "In one direction its order has next to no stiffness, since its layers or chains are hardly coupled or since couplings cancel, and a lone layer or chain of such spins never quite orders. So the Monte Carlo's figure is only an estimate: the temperature at which the order spreads across the finite sample that was simulated, or across one of its layers. Whether and where the real crystal orders would depend on its anisotropy and on quantum fluctuations, which are left out.", "The magnons are from linear spin-wave theory without anisotropy, and some spins twist almost freely, at least in one direction, so no stiffness is given for the long waves.", "The response is on a k-mesh of 49 points, with a smearing of 0.05 eV.", "The remaining notes are on the crystal's structure and ground state.", "The magnetic order is undecided, since the lowest states are too close to rank with confidence."]}, "run_times": {"this_property": ["r²SCAN+U single point (9 atoms, 49 k-points, spin-polarised, light settings): 15 s on 4 vCPUs (Intel Xeon).", "r²SCAN+U single point with exchange couplings (9 atoms, 49 k-points, spin-polarised): 3.5 min on 4 vCPUs (Intel Xeon).", "UppASD, classical Heisenberg Monte Carlo temperature scan with the model's ground state and spin waves (1 spin and 18 couplings per cell, supercells of some thousands of spins): 93 s on 2 vCPUs (AMD EPYC).", "Together these used 18 vCPU-minutes."]}}